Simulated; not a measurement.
{"formula": "SiAs2", "space_group": "Pa-3", "property": "relaxed structure and ground state", "method": {"name": "LAK", "program": "VASP 6.6.1", "in_general": "The crystal is relaxed with density functional theory in VASP, a plane-wave PAW code, using LAK, a meta-GGA functional, with spin. DFT starts from a learned potential's guess (PET-MAD or PET-OMat) where that lies near the starting structure, and from the starting structure too where the guess goes far. A few collinear magnetic orders are tried wherever a moment survives, and the relaxation keeps the starting symmetry unless such an order lowers it. All this is at 0 K, for perfectly ordered crystals, without zero-point energy, spin–orbit coupling, a Hubbard U or long-range dispersion forces. VASP gives the energies, forces and stresses, and our own optimiser moves the atoms and the cell, with the stress corrected for the finite cutoff."}, "structure": {"cell": {"a": 6.113}, "sites": [["Si", "4a", 0, 0, 0], ["As", "8c", 0.3858, 0.3858, 0.3858]], "relaxed_in": "LAK", "starting_structure": "a calculated one from the Materials Project", "before_relaxation": {"space_group": "Pa-3", "cell": {"a": 6.104}, "sites": [["Si", "4a", 0, 0, 0], ["As", "8c", 0.3843, 0.3843, 0.3843]]}}, "values": {"volume_Å3_per_atom": 19.03, "density_g_per_cm3": 5.17, "formation_energy_eV_per_atom": 0.174, "band_gap_eV": 0.0, "magnetic_order": "none"}, "notes_on_the_results": {"notes": ["Relaxed SiAs₂: space group Pa-3, 12 atoms in the primitive cell, 19.03 Å³ per atom, 5.17 g/cm³", "Neighbours: Si has 6 As at 2.56 Å [SiAs₆ octahedron, angles 86 to 94°]. As has 1 As at 2.42 Å and 3 Si at 2.56 Å.", "Formation energy: 0.174 eV per atom, from Si (space group Fd-3m) and grey As (space group R-3m).", "Magnetism: no moments survive from a start with parallel spins.", "Band gap (LAK): none, as the valence and conduction bands overlap, by at least 0.51 eV. The density of states at the Fermi level, averaged over about 0.1 eV, is 0.13 per eV per atom."]}, "run_times": {"this_calculation": ["VASP, LAK single point, 2 runs (12 atoms): 72 s (3×3×3 k-mesh, spin-polarised, light settings) and 2.4 min (250 k-points) on 4 vCPUs (Intel Xeon).", "The learned potential PET-OMat, finite-difference Hessian to precondition DFT's relaxation (12 atoms): 11 s on 4 vCPUs (Intel Xeon).", "VASP, LAK relaxation (12 atoms, 5×5×5 k-mesh, 3 steps): 2.4 min on 16 vCPUs (AMD EPYC).", "VASP, LAK single point with band energies (12 atoms, 250 k-points, bands at 164 k-points): 9.4 min on 16 vCPUs (AMD EPYC).", "Together these used 3.4 vCPU-hours."]}}